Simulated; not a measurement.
{"formula": "La6FeIn2", "space_group": "P-62m", "property": "magnetic ground state among collinear orders", "method": {"name": "r²SCAN", "program": "dft", "known_error": "On metals of V to Ni other than oxides and halides in our tests, it told rightly whether a magnet has a net moment or is an antiferromagnet in 82 of 96, made strong magnets' net moments 14% too large on average, and gave moments to 13 of 22 that have no magnetic order. Its competing phases and elements may have used any of our builds. Put on one zero, their energies agreed within 0.13 meV per atom in nine of ten, but about one magnetic run in fifty ended in another state."}, "notes": ["The moments are spins alone, and a site's is that within a sphere whose radius is about 0.4 of its atom's shortest bond.", "A label such as La1 counts that element's sites, in the structure's order.", "r²SCAN puts the magnetic metals Cr, Fe and Co too low in energy beside many of their compounds, so one that has been made can seem unstable, most of all where that element is among its competing phases.", "Plain r²SCAN's moments in the antiferromagnetic metals that we tested were about right where the measured ones are large, but 1 to 2 μB too high where those are about 2 μB or less. Plain r²SCAN also gives moments, small or large, to many metals that have no magnetic order."], "caution": "Some of these results are doubtful; see the notes after them.", "structure": {"cell": {"a": 8.437, "c": 4.669}, "sites": [["La", "3f", 0.4156, 0, 0], ["La", "3g", 0.774, 0, 0.5], ["Fe", "1a", 0, 0, 0], ["In", "2d", "1/3", "2/3", 0.5]], "relaxed_in": "r²SCAN", "starting_structure": "a calculated one from the Alexandria database"}, "values": {"magnetic_order": "antiferromagnetic", "kind_of_order_is_decided_in_this_method": true, "net_moment_μB_per_formula_unit": 0.0, "site_moments_μB": {"La1": [0.19, -0.19, 0.13, -0.13], "Fe": [2.69, -2.69]}, "list_of_orders_from_another_structure_or_filling": [{"order": "the ground state's order (spins opposed in all of the Fe–Fe pairs at 4.67 Å and 2/3 at 8.44 Å)", "energy_meV_per_magnetic_atom": -243}, {"order": "spins opposed in all of the Fe–Fe pairs at 4.67 Å and none at 8.44 Å", "energy_meV_per_magnetic_atom": -204}, {"order": "spins opposed in none of the Fe–Fe pairs at 4.67 Å and 2/3 at 8.44 Å", "energy_meV_per_magnetic_atom": -20}, {"order": "parallel spins", "energy_meV_per_magnetic_atom": 0}]}, "ground_state": {"method": "r²SCAN", "program": "dft", "energy_above_hull_meV_per_atom": 72}, "notes_on_the_results": {"notes": ["By their coarse meshes of k-points, the list's energies can be several meV off.", "The runs in the list of orders had another structure, spin state or filling of the orbitals than the ground state, so their energies don't measure the coupling of its spins.", "The crystal's relaxation moved far from the starting structure.", "Spins are opposed in all of the Fe–Fe pairs at 4.67 Å. The spins form alternating (101) layers, 3.9 Å apart.", "This is the lowest state found from 14 collinear starts. The list's distances and energies, per Fe, are from rougher runs with fewer k-points, on one structure close to the final one. With the two compared states relaxed and with the full k-points, this state lies 237 meV per Fe below parallel spins.", "Parallel spins gain 135 meV per Fe by a distortion that changes the crystal's symmetry, to which an opposed order led, and the comparison allows for that.", "In its magnetic order, a distortion shifts atoms by up to 0.02 Å, which is averaged out in the structure that is given."]}}